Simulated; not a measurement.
{"formula": "Ni9CuZn2", "space_group": "P4/mmm", "property": "magnetocrystalline anisotropy and orbital moments", "method": {"name": "r²SCAN with spin–orbit coupling, in the projected form, by second variation, summed by tetrahedra, without the spins' canting", "program": "dft", "known_error": "On 20 ferromagnetic metals in our tests, given their measured structures and orders, it had the measured easy direction for 16 and the anisotropy constant within a factor of two for 10, but another order can reverse its sign. r²SCAN has no unique form for spins that can tilt. On 60 random magnets with small cells, in the DFT code but with smearing, older PAW data and coarser k-meshes, the spin–orbit part in its multicollinear form, which we trust less, differed from the projected form's by a median of 21%, and had the other sign for 6."}, "notes": ["The anisotropy field is 2K/M, the magnetic hardness is √(K/μ₀M²), and the bound on the energy product is for a coercivity as large as that field.", "The anisotropy is for 0 K, and includes the dipolar energy. We haven't tested the orbital moments against measurements.", "An element's sites are numbered as they come in the structure.", "The remaining notes are on the crystal's structure and ground state.", "r²SCAN can give a metal moments that are too large, or that the real one lacks, and can choose the wrong order."], "values": {"anisotropy_constant_MJ_per_m3": 0.38, "anisotropy_energy_meV_per_magnetic_atom": 0.035, "easy_axis": "c", "direction_is_clear_of_the_k_point_error": true, "anisotropy_field_T": 2.4, "magnetic_hardness_parameter": 1.72, "bound_on_the_energy_product_kJ_per_m3": 33, "spin_magnetisation_T": 0.4, "orbital_moments_μB": {"spins along c": {"Ni1": 0.053, "Ni2": 0.029, "Ni3": 0.04, "Ni4": 0.038, "Cu": 0.004}, "spins along a": {"Ni1": 0.038, "Ni2": 0.034, "Ni3": 0.033, "Ni4": 0.04, "Cu": 0.005}}}, "structure": {"cell": {"a": 3.521, "c": 10.552}, "sites": [["Ni", "1a", 0, 0, 0], ["Ni", "2e", 0, 0.5, 0.5], ["Ni", "2g", 0, 0, 0.3321], ["Ni", "4i", 0, 0.5, 0.1642], ["Cu", "1c", 0.5, 0.5, 0], ["Zn", "2h", 0.5, 0.5, 0.3323]], "relaxed_in": "r²SCAN", "starting_structure": "a calculated one from the Alexandria database"}, "ground_state": {"method": "r²SCAN", "program": "dft", "energy_above_hull_meV_per_atom": 33, "magnetic_order": "ferromagnetic"}, "notes_on_the_results": {"notes": ["Spin–orbit coupling is added to the collinear state by second variation. In r²SCAN the spin moments within atomic spheres are Ni1 0.59, Ni2 0.51, Ni3 0.54, Ni4 0.58, Cu 0.05 μB.", "The easy axis is c. Spins at right angles to it, along a, cost 0.0349 meV per magnetic atom more, so K = 0.384 MJ/m³, to within about 0.053 from the k-points and how they are summed.", "In meV per magnetic atom, the energy along a less that along c is made of +0.0257 from spin–orbit coupling in second variation with smearing, +0.0092 from removing the smearing and +0.0000 from the dipolar fields between the atoms (without a sample's shape). Half the change in each element's spin–orbit energy is Ni +0.0294, Cu −0.0043, Zn +0.0000. That splits what two elements cause together equally between them, and would add up to the first part if second order were exact.", "Orbital moments are means over a site's atoms, projected on orthogonalised (Löwdin) atomic orbitals, in second variation, and positive where parallel to the atom's spin.", "The dipolar part is summed over the spin density of the run without spin–orbit coupling. It leaves out each atom's field on itself, taking an atom to be all the points that lie nearest to it.", "In its projected form, r²SCAN sees the spin density only along the direction that is being tested, so a tilt of the spins away from that direction has no exchange field. Symmetry lets the spins cant when they lie along some of these directions. The projected form leaves out the energy of that canting, which can exceed the whole anisotropy, and reverse its sign.", "The finest k-mesh has 2,304 points. The directions' energies are summed on it by tetrahedra, which have no smearing but converge more slowly with the k-mesh. The density, the spin and orbital moments and the elements' shares have a Gaussian smearing of 0.1 eV. The PAW data and the cutoff, of 528 eV, are the defaults of the DFT code."]}, "run_times": {"this_property": ["r²SCAN single point (12 atoms, 288 k-points, spin-polarised): 31 s on 4 vCPUs (Intel Xeon).", "NumPy and SciPy, dipolar sum over the spin density: 8 s on 4 vCPUs (Intel Xeon).", "r²SCAN single point with force-theorem magnetic anisotropy, continued from the converged state (12 atoms, 288 k-points, 2,304-point k-mesh for the non-self-consistent bands, spin-polarised): 4.9 min on 4 vCPUs (Intel Xeon).", "Together these used 22 vCPU-minutes."]}}